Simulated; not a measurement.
{"formula": "ZnGeP2", "space_group": "I-42d", "property": "point defect", "of": {"defect": "Li on Zn's site"}, "method": {"name": "DD-RSH-CAM supercell at one k-point, with the atoms held where r²SCAN left them after a search in PBEsol, and corrected for its size", "program": "VASP 6.6.1, with our DFT code for the band gap and the permittivities, and pydefect 0.10.1 for the correction", "known_error": "Four deep acceptors' levels were 0.4 to 1.2 eV deeper than measured."}, "notes": ["Charges from +1 to −1 were calculated, in a supercell of 48 atoms whose images lie 10.1 Å apart. There, at one mean-value k-point, away from Γ, VASP relaxed six defect structures with PBEsol, and then, with r²SCAN, the best at each charge that the defect held. A relaxation stops, often at its first step in the second functional, once it is predicted to gain under 4 meV more in the first or 8 meV in the second, and that gain is counted. One that runs out of steps may have up to 50 meV left. The size correction (after Kumagai and Oba) uses a static permittivity of 12.1 to 12.4 by axis.", "Only the nearest neighbours are listed, so longer bonds may be left out.", "A shallow level's depth isn't the hybrid's own, since the model takes its mass and permittivity from the study in r²SCAN.", "The remaining notes are on the crystal's structure and ground state.", "The gap in r²SCAN is typically 20 to 30% too narrow, by our tests."], "caution": "Some of these results are doubtful; see the notes after them.", "structure": {"cell": {"a": 5.447, "c": 10.73}, "sites": [["Zn", "4a", 0, 0, 0], ["Ge", "4b", 0, 0, 0.5], ["P", "8d", 0.2542, 0.25, 0.125]], "relaxed_in": "r²SCAN", "starting_structure": "a measured one from the Crystallography Open Database"}, "values": {"host_band_gap_eV": 1.91, "stable_charges": [0, -1], "transition_levels": [{"charges": "0/-1", "above_valence_band_eV": 0.03, "below_conduction_band_eV": 1.88, "kind": "shallow acceptor"}]}, "ground_state": {"method": "r²SCAN", "program": "our DFT code", "energy_above_hull_meV_per_atom": 0, "magnetic_order": "none"}, "notes_on_the_results": {"notes": ["VASP then ran DD-RSH-CAM on two of the defect's structures and on the perfect cell, with the atoms held. Those are the states that were stable in r²SCAN or might become so, and the hybrid hasn't tested any other charge. The valence-band top is the perfect cell's highest level, moved by r²SCAN's step from its k-point to the true top, and the gap of 1.9 eV is DD-RSH-CAM's by our DFT code. DD-RSH-CAM's share of exact exchange falls from 100% at short range to 10% at long range, which is the inverse of the crystal's electronic permittivity, and is half way between at 0.4 Å.", "As the Fermi level rises through the gap, the defect's charge goes from 0 to −1. (0/−1) is shallow: no deeper state of its hole was found, and a hydrogen-like model with a calculated band mass of 0.31 free-electron masses binds it by roughly 0.029 eV. No positive state was found to be stable in the gap.", "Counting from the valence-band top, the study from r²SCAN's energies, in HSE06's gap of 1.9 eV, has (0/−1) shallow, about 0.029 eV from the valence-band top by a hydrogen-like model.", "At a charge of −1, it has 4 P at 2.36 Å, where Zn had 4 P at 2.36 Å.", "In DD-RSH-CAM some of the charge is in a band at a charge of 0, so that state is left out.", "These further numbers aren't settled. A state at a charge of 0 isn't counted, since some of the charge is in a band. If it is counted, then by DD-RSH-CAM's own states, at 0 and −1, (0/−1) lies 0.12 eV above the valence-band top. The energy of so spread a hole depends on the cell. At its one k-point, the perfect crystal's highest filled level lies 0.25 eV below the valence-band top, and the hole gains up to 0.18 eV by exchange with itself.", "The remaining notes are on the crystal's structure and ground state.", "Learned potentials relaxed some other structures of this formula and put them higher, and DFT didn't calculate them, so one may still be lower."]}, "run_times": {"this_property": ["Our DFT code, r²SCAN DFPT permittivity and Born charges with their ground state (8 atoms, 5×5×5 k-mesh, 6×6×6 k-mesh for the field's response in a reduced basis): 2.5 min on 16 vCPUs (Intel Xeon).", "Our DFT code, RPA@r²SCAN dielectric matrix at one q-point with its ground state (8 atoms, 4 k-points, 664 empty bands, 150 eV screening cutoff): 39 s on 16 vCPUs (Intel Xeon).", "Our DFT code, DD-RSH-CAM single point (8 atoms, 5×5×5 k-mesh): 64 s on 16 vCPUs (Intel Xeon).", "Our DFT code, DD-RSH-CAM's screened stand-in single point with band energies (8 atoms, 5×5×5 k-mesh, bands at 3 k-points): 45 s on 16 vCPUs (Intel Xeon).", "Our DFT code, r²SCAN single point (8 atoms, 75 k-points): 3 s on 4 vCPUs (AMD EPYC).", "Our DFT code, HSE06 single point with band energies (8 atoms, 5×5×5 k-mesh, bands at 3 k-points): 34 s on 16 vCPUs (AMD EPYC).", "Our DFT code, r²SCAN single point with band energies (8 atoms, 147 k-points, bands at 4 k-points): 4 s on 4 vCPUs (AMD EPYC).", "Our DFT code, r²SCAN DFPT Γ-point phonons, permittivity and Born charges with their ground state (8 atoms, 5×5×5 k-mesh, 6×6×6 k-mesh for the field's response in a reduced basis): 2.2 min on 16 vCPUs (Intel Xeon).", "pydefect, finite-size charge corrections, 6 runs: 2 to 3 s each on 4 vCPUs (Intel Xeon), summing to 14 s.", "Its runs, timed or not, include those on the perfect crystal, and the semilocal search for the defect's structures."]}}